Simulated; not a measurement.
{"formula": "HgCd2SeS2", "space_group": "Cmc2_1", "property": "point defect", "of": {"defect": "Hg vacancy"}, "method": {"name": "r²SCAN+rVV10 supercell at one k-point, searched from several starting structures in PBEsol, corrected for its size, and set against HSE06's band edges", "program": "VASP 6.6.1, with our DFT code for the band edges and the permittivity, and pydefect 0.10.1 for the correction", "known_error": "This sort of defect wasn't checked systematically, but donors' levels deeper than 0.1 eV were 0.4 eV from measured ones on average, and anion vacancies' 0.6 eV, and localised holes were up to 0.8 eV too deep; formation energies were 0.5 eV off for Schottky and Frenkel pairs, nearly all in halides, and a like calculation of neutral oxygen vacancies was 0.8 eV off."}, "notes": ["Charges from +4 to −2 were calculated, in a supercell of 48 atoms whose images lie 10.0 Å apart. There, at one mean-value k-point, away from Γ, VASP relaxed 33 defect structures with PBEsol, and then, with r²SCAN+rVV10, the best at each charge that the defect held. A relaxation stops, often at its first step in the second functional, once it is predicted to gain under 4 meV more in the first or 8 meV in the second, and that gain is counted. One that runs out of steps may have up to 50 meV left. The size correction (after Kumagai and Oba) uses a static permittivity of 11.2 to 13.3 by axis.", "At a charge of 0 or above, the vacancy's holes can bond the anions around it in many ways. So further starting structures brought those anions together, or moved one towards the empty site. The most promising new structures, if any, were also relaxed in r²SCAN+rVV10, and count where it finds them clearly lower. A still lower one isn't ruled out.", "The remaining notes are on the crystal's structure and ground state.", "Without spin–orbit coupling, a narrow gap in r²SCAN+rVV10 of a compound of Sb, Te, Hg or Tl can be too wide as well as too narrow."], "caution": "Some of these results are doubtful; see the notes after them.", "structure": {"cell": {"a": 12.623, "b": 7.278, "c": 6.87}, "sites": [["Hg", "4a", 0, 0.1774, 0], ["Cd", "8b", 0.1722, 0.3383, 0.4831], ["Se", "4a", 0, 0.1718, 0.6115], ["S", "8b", 0.1696, 0.3363, 0.114]], "relaxed_in": "r²SCAN+rVV10", "starting_structure": "a calculated one from the Alexandria database"}, "values": {"host_band_gap_eV": 1.39, "stable_charges": [2, -1, -2], "further_charges_may_be_stable": true, "transition_levels": [{"charges": "+2/-1", "above_valence_band_eV": 0.5, "below_conduction_band_eV": 0.89}, {"charges": "-1/-2", "above_valence_band_eV": 0.76, "below_conduction_band_eV": 0.63, "kind": "hole localised at the defect"}], "formation_energy_with_fermi_level_at_valence_band_top_eV": {"+4": 1.53, "+3": 1.26, "+2": 1.03, "+1": 2.04, "0": 2.06, "-1": 2.54, "-2": 3.29}, "formation_energy_with_fermi_level_in_mid_gap_eV": 1.84, "growth_for_these_energies": {"favours_the_defect": "most", "chemical_potentials_from_elements_at_0_K_eV": {"Hg": -0.51}, "in_equilibrium_with": ["the phases into which the crystal would decompose, in its place", "elemental Se", "solid HgSe from the Materials Project"]}, "opposite_growth": {"chemical_potentials_from_elements_at_0_K_eV": {"Hg": 0.0}, "in_equilibrium_with": ["the phases into which the crystal would decompose, in its place", "elemental Hg"], "adds_to_formation_energy_eV": 0.51}, "unpaired_electrons": {"+2": 0, "-1": 1, "-2": 0}, "capture_of_a_carrier": {"charge_before": -1, "captures": "electron", "zero_phonon_line_eV": 0.63, "relaxation_energy_eV": 0.56, "mean_phonon_energy_meV": 15, "huang_rhys_factor": 38.0, "classical_barrier_to_nonradiative_capture_eV": 0.0, "emission_peak_if_radiative_eV": null, "emission_width_at_300_K_eV": null}}, "ground_state": {"method": "r²SCAN+rVV10", "program": "our DFT code", "energy_above_hull_meV_per_atom": 29, "magnetic_order": "none"}, "notes_on_the_results": {"notes": ["Aligned by the mean electrostatic potential, HSE06's valence-band top lies 0.32 eV below r²SCAN+rVV10's, and its conduction-band bottom 0.27 eV above r²SCAN+rVV10's, whose gap is 0.80 eV with the supercell's settings. These values leave out spin–orbit coupling, which narrows the ground state's gap by 0.03 eV. Unless it is said below, a deep level stays put while those edges move, so its depth changes by that edge's shift.", "The level (+2/−1) takes more than one electron at once (negative U), and there the charge +1 lies 0.50 eV higher and 0 lies 0.03 eV higher. At the level (−1/−2) the hole is localised on a single Se (one with 2 Cd and 1 Hg neighbours). Its energy is taken from the orbital that it empties, in the distorted cell with that orbital filled, since r²SCAN would spread it out, and moves with the valence-band top from r²SCAN to HSE06.", "At a charge of −2, its 2 nearest S (at first 2.56 Å away) move about 0.15 Å inwards, and its 2 nearest Se (at first 2.66 Å away) move about 0.3 Å inwards. At a charge of +2, one Se atom nearby moves 3.3 Å, into the empty site, and then has 1 Se at 2.49 Å and 2 S at 2.49 Å. At a charge of −1 the defect has the localised hole. 68% of its orbital is on one Se. The Se's bond to Hg, of 2.60 Å, lengthens by 0.14 Å, and its 2 bonds to Cd, of 2.60 Å, lengthen by 0.08 Å. The Se moves 0.49 Å relative to those neighbours.", "At a charge of 0 it or the atoms near it can rearrange, but the best such structure that was found misses being stable by 0.03 eV where it comes nearest: one Se atom nearby moves 1.3 Å towards the site, and then has 1 Se at 2.44 Å and 2 Cd at 2.75 Å.", "These energies put the crystal 29 meV per atom above its competing phases of other formulas, which is within the functional's error, so it is taken as level with them, which narrows the chemical potentials' range or fixes them.", "At a charge of −1 the defect can capture an electron from the conduction-band bottom, which frees 0.63 eV. The atoms then move, by 8.4 amu^½ Å in mass-weighted distance, and give 0.56 eV to phonons, so the emission peaks at 0.08 eV. Of that relaxation, 0.12 eV is the correction for the cell's size, mostly for the ions' polarisation beyond it. The motion and its forces are only those within the cell. By the forces that set off that motion, the phonons' mean energy is 15 meV, and so the Huang–Rhys factor is 38. That makes the band 0.21 eV wide at half its height in the cold, and 0.40 eV at 300 K. The two states' parabolas cross 0.00 eV up, which is the classical barrier to capture without light. Any error in HSE06's gap passes into these energies. Stiff modes rule the phonons' mean energy, so the Huang–Rhys factor is a lower bound. By these energies so much of what the capture frees goes to phonons that it would hardly give light, so its peak and width are only for information. In our tests in GaN, this method's emission peaks were 0.15 to 0.9 eV too low.", "At a charge of +2 it has in effect become Se on Hg's site beside a vacancy of Se. No barrier to that change was calculated, so a plain vacancy may persist, with other levels. Only the nearest neighbours are listed, so longer bonds may be left out."]}, "run_times": {"this_property": ["Our DFT code, r²SCAN single point, 2 runs (12 atoms): 14 s (36 k-points) and 27 s (120 k-points) on 4 vCPUs (AMD EPYC).", "Our DFT code, r²SCAN single point with band energies (12 atoms, 72 k-points, bands at 84 k-points): 18 s on 16 vCPUs (AMD EPYC).", "Our DFT code, r²SCAN single point with band energies (12 atoms, 72 k-points, bands at 4 k-points): 24 s on 4 vCPUs (AMD EPYC).", "Our DFT code, HSE06 single point (12 atoms, 60 k-points): 1.8 min on 16 vCPUs (AMD EPYC).", "Our DFT code, r²SCAN single point with band energies (12 atoms, 64 k-points, bands at 4 k-points): 17 s on 4 vCPUs (AMD EPYC).", "Our DFT code, r²SCAN DFPT Γ-point phonons, permittivity and Born charges with their ground state (12 atoms, 72 k-points, further k-points of its own for the field's response): 1.8 min on 16 vCPUs (AMD EPYC).", "pydefect, finite-size charge corrections, 37 runs: 2 to 5 s each on 4 vCPUs, summing to 88 s.", "Its runs, timed or not, include those on the perfect crystal, and any on an element, but not those behind its hull of competing phases."]}}